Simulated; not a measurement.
{"formula": "SrWON2", "space_group": "P1", "property": "effective masses", "method": {"name": "r²SCAN without spin–orbit coupling or phonons, as the bare bands' conductivity masses, averaged over each edge's carriers at 300 K", "program": "The DFT code and BoltzTraP2 26.3.1", "known_error": "In our tests against HSE06 with spin–orbit coupling, r²SCAN's mean masses were 8% off for the electrons of 12 semiconductors and 13% off for the holes of nine, which were mostly too light."}, "notes": ["A carrier's mass is the harmonic mean over directions.", "The distance to the next band is the least at one k-point, among the states within 0.1 eV of the edge."], "structure": {"cell": {"a": 5.613, "b": 5.664, "c": 9.802, "alpha": 74.53, "beta": 73.71, "gamma": 60.72}, "sites": [["Sr", "1a", 0, 0, 0], ["Sr", "1a", 0.2345, 0.2729, 0.2445], ["Sr", "1a", 0.4874, 0.5349, 0.4836], ["Sr", "1a", 0.7432, 0.7678, 0.7451], ["W", "1a", 0.1028, 0.1576, 0.6115], ["W", "1a", 0.386, 0.3946, 0.8575], ["W", "1a", 0.6352, 0.6164, 0.1075], ["W", "1a", 0.8409, 0.9211, 0.3731], ["O", "1a", 0.2469, 0.7507, 0.2658], ["O", "1a", 0.2693, 0.1867, 0.7797], ["O", "1a", 0.4949, 0.0039, 0.036], ["O", "1a", 0.773, 0.7159, 0.2675], ["N", "1a", 0.0091, 0.5044, 0.5214], ["N", "1a", 0.2609, 0.7146, 0.7431], ["N", "1a", 0.4762, 0.5272, 0.0013], ["N", "1a", 0.5114, 1.0057, 0.5053], ["N", "1a", 0.7396, 0.2472, 0.2466], ["N", "1a", 0.7596, 0.2258, 0.7665], ["N", "1a", 0.9836, 0.507, 1.0007], ["N", "1a", 0.9972, 0.029, 0.4967]], "relaxed_in": "r²SCAN", "starting_structure": "a calculated one from the Open Quantum Materials Database"}, "values": {"electron_mass_mₑ": 0.61, "electron_masses_by_direction_mₑ": {"at 23° from [111]": 0.32, "at 23° from [1−1−1]": 0.6, "at 24° from the normal to the ac plane": 13}, "electron_density_of_states_mass_mₑ": 1.4, "effective_density_of_conduction_states_at_300_K_per_cm3": 4.3e+19, "conduction_bottom_at": "Γ", "distance_to_the_next_conduction_band_eV": 0.61, "hole_mass_mₑ": 1.1, "hole_masses_by_direction_mₑ": {"at 24° from the normal to the bc plane": 0.64, "at 28° from the normal to the ac plane": 0.82, "along [111]": 38}, "hole_density_of_states_mass_mₑ": 2.4, "effective_density_of_valence_states_at_300_K_per_cm3": 9.3e+19, "valence_top_at": "Γ", "distance_to_the_next_valence_band_eV": 0.19}, "ground_state": {"method": "r²SCAN", "program": "dft", "energy_above_hull_meV_per_atom": 0, "magnetic_order": "none"}, "notes_on_the_results": {"notes": ["The remaining notes are on the crystal's structure and ground state.", "At its size, the gap in r²SCAN is typically 20 to 40% too narrow, by our tests, and can be under half the real one."]}, "run_times": {"this_property": ["r²SCAN single point with band energies, 6 runs (20 atoms, 108 k-points): from 15 s (bands at 1 k-point) to 48 s (bands at 320 k-points) on 16 vCPUs (AMD EPYC), summing to 3.2 min.", "BoltzTraP2, band interpolation and Boltzmann transport (20 atoms, 4 bands, 650 irreducible k-points): 12 s on 4 vCPUs (Intel Xeon).", "Together these used 53 vCPU-minutes."]}}